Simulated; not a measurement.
{"formula": "C8H6BrN3O2", "space_group": "P-1", "property": "refractive index and optical absorption", "method": {"name": "r²SCAN+rVV10 by independent particles, moved to HSE06's gap, without excitons, local fields, phonons or spin–orbit coupling", "program": "dft", "known_error": "In our tests on three crystals of molecules or rare-gas atoms the refractive index was 6 to 9% too high, partly because their relaxed cells are denser than the measured ones."}, "notes": ["Local fields, which are strong in a molecule or a molecular ion, would lower the index most along its bonds, and can halve the birefringence, though they hardly changed a carbonate's.", "The onsets rest on HSE06's gap, which is too narrow in such crystals, and leave out excitons, which lower a real edge and so take back much of that error, or reverse it. In our two tests, that gap lay 0.3 and 0.4 eV above the measured edge of absorption.", "Coordinates of k are in the reciprocal axes of the conventional cell.", "The remaining notes are on the crystal's structure and ground state.", "In a crystal of molecules, the gap in r²SCAN+rVV10 was typically 35 to 45% narrower than by G₀W₀ in our tests."], "structure": {"cell": {"a": 4.651, "b": 9.473, "c": 9.655, "alpha": 82.43, "beta": 87.23, "gamma": 91.98}, "sites": [["C", "2i", 0.0151, 0.2541, 0.4889], ["C", "2i", 0.066, 0.5749, 0.7546], ["C", "2i", 0.0981, 0.0258, 0.8372], ["C", "2i", 0.1367, 0.3211, 0.2498], ["C", "2i", 0.165, 0.0842, 0.6884], ["C", "2i", 0.1897, 0.6402, 0.5252], ["C", "2i", 0.1852, 0.2313, 0.3732], ["C", "2i", 0.2299, 0.739, 0.2996], ["H", "2i", 0.1287, 1.0075, 0.145], ["H", "2i", 0.0975, 0.5048, 0.8503], ["H", "2i", 0.1367, 0.1088, 0.9032], ["H", "2i", 0.2359, 0.937, 0.8645], ["H", "2i", 0.3447, 0.1503, 0.3774], ["H", "2i", 0.4941, 0.5704, 0.3747], ["O", "2i", 0.3087, 0.7632, 0.1769], ["O", "2i", 0.3585, 0.0452, 0.6154], ["N", "2i", 0.0081, 0.807, 0.3708], ["N", "2i", 0.2322, 0.5552, 0.6414], ["N", "2i", 0.3339, 0.6392, 0.3984], ["Br", "2i", 0.3545, 0.3031, 0.0826]], "relaxed_in": "r²SCAN+rVV10", "starting_structure": "a measured one from the Crystallography Open Database"}, "values": {"refractive_index_at_long_wavelengths": 1.82, "electronic_permittivity": 3.33, "refractive_index_at_589_nm": 1.88, "refractive_index_at_589_nm_by_polarisation": {"at 46° from b": 1.52, "at 44° from b": 1.91, "at 25° from c": 2.15}, "birefringence_at_long_wavelengths": 0.552, "birefringence_at_589_nm": 0.63, "abbe_number": 19, "onset_of_direct_absorption_at_1_per_μm_eV": 3.98, "onset_above_band_gap_eV": 0.22, "onset_of_direct_absorption_at_10_per_μm_eV": 4.15, "direct_absorption_at_589_nm_per_μm": 0, "efficiency_of_an_ideal_solar_cell_0.5_μm_thick_by_direct_absorption_percent": 0.0}, "ground_state": {"method": "r²SCAN+rVV10", "program": "dft", "energy_above_hull_meV_per_atom": 235, "magnetic_order": "none"}, "notes_on_the_results": {"notes": ["Every transition is moved up by 0.78 eV, which makes the least direct gap 3.94 eV, as in HSE06. The band gap in HSE06 is 3.75 eV, and without phonons nothing is absorbed between the two.", "The transition across r²SCAN+rVV10's least direct gap, at the zone-boundary point k = (0.5, −0.5, 0), is forbidden or nearly so: its Kane energy 2|p|²/m is under 0.01 eV. The first transition at that point whose mean Kane energy is 1 eV or more lies 0.49 eV higher.", "Some polarisation reaches 1 per μm at 3.95 eV, and at 4.22 eV all of them do, a spread of 0.27 eV. The first polarisation lies at 33° from c and the last at 43° from a, 86° apart.", "Up to 11 eV, the mean ε₂, smoothed by 0.1 eV, has peaks of 5.6 at 4.5 eV, 2.6 at 5.9 eV, 3.4 at 7.0 eV and 3.2 at 10.3 eV.", "The remaining notes are on the crystal's structure and ground state.", "Its volume ends 7% smaller than in the measured structure from which it began. The calculation leaves out thermal and zero-point expansion."]}, "run_times": {"this_property": ["HSE06 single point (40 atoms, 32 k-points): 27 s on 32 vCPUs (Intel Xeon).", "r²SCAN+rVV10 single point with independent-particle optics (40 atoms, 48 k-points, 12-point k-mesh for the optics, 172 bands, k·p interpolation between the k-points): 42 s on 16 vCPUs (Intel Xeon).", "r²SCAN+rVV10 single point with independent-particle optics (40 atoms, 48 k-points, 1 k-point for the optics, 58 empty bands): 49 s on 16 vCPUs (Intel Xeon).", "Together these used 39 vCPU-minutes."]}}